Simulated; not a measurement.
{"formula": "Sr2CuO2Cl2", "space_group": "I4/mmm", "property": "relaxed structure and ground state", "method": {"name": "r²SCAN+D3", "program": "dft", "in_general": "The crystal is relaxed with density functional theory in a plane-wave PAW code, using r²SCAN+D3, with spin. That is r²SCAN, a meta-GGA functional, with the D3(BJ) correction for dispersion forces. DFT starts from a learned potential's guess (PET-MAD or PET-OMat) where that lies near the starting structure, and from the starting structure too where the guess goes far. A few collinear magnetic orders are tried wherever a moment survives, and the relaxation keeps the starting symmetry unless such an order lowers it. All this is at 0 K, for perfectly ordered crystals, without zero-point energy, spin–orbit coupling or a Hubbard U. D3 adds an attraction between pairs of atoms, whose strength goes by their elements and their numbers of neighbours. It is used with Becke–Johnson damping and without its three-body term. D4 has one, but its pair terms differ too, since they depend on charges and have other fitted numbers. In the binding between layers, chains or molecules, that difference outweighed the triples in about half of 38 crystals that we compared. For some elements the pairs' strength can change abruptly with the number of neighbours, which put steps of up to 75 meV per atom in the energies of their measured crystals as we scaled the cells. Such steps turned up with Cr, Mn, Fe, Co, Ni, Ge, Mo, Tc, Ru, Pd, In, Sn, W, Re, Tl and Pb, though seldom with some of them."}, "structure": {"cell": {"a": 3.947, "c": 15.569}, "sites": [["Sr", "4e", 0, 0, 0.3921], ["Cu", "2a", 0, 0, 0], ["O", "4c", 0, 0.5, 0], ["Cl", "4e", 0, 0, 0.1834]], "relaxed_in": "r²SCAN+D3", "starting_structure": "a measured one from the Crystallography Open Database", "before_relaxation": {"space_group": "I4/mmm", "cell": {"a": 3.975, "c": 15.618}, "sites": [["Sr", "4e", 0, 0, 0.3922], ["Cu", "2a", 0, 0, 0], ["O", "4c", 0, 0.5, 0], ["Cl", "4e", 0, 0, 0.1832]]}}, "values": {"volume_Å3_per_atom": 17.32, "density_g_per_cm3": 4.68, "formation_energy_eV_per_atom": -2.44, "band_gap_eV": 0.59, "least_direct_gap_eV": 1.25, "magnetic_order": "antiferromagnetic", "net_spin_moment_μB_per_formula_unit": 0.0, "largest_atomic_spin_moment_μB": 0.5}, "measured": ["Measured at an unlisted temperature: a = 3.975 Å and c = 15.618 Å (Grande and Müller-Buschbaum, Zeitschrift für anorganische und allgemeine Chemie, 1975; COD 2002194). The relaxed volume is 1.7% smaller. In the measured cell, the relaxed fractional coordinates put every atom within 0.01 Å of its measured place."], "notes_on_the_results": {"notes": ["Relaxed Sr₂CuO₂Cl₂: space group I4/mmm, 7 atoms in the primitive cell, 17.32 Å³ per atom, 4.68 g/cm³", "Neighbours: Sr has 4 O at 2.59 Å, 5 Cl (4 at 3.03 and 1 at 3.25 Å) and 4 Cu at 3.26 Å. Cu has 4 O at 1.97 Å and 2 Cl at 2.86 Å [CuO₄Cl₂ octahedron, uneven bonds]. O has 2 Cu at 1.97 Å (180° apart) and 4 Sr at 2.59 Å. Cl has 1 Cu at 2.86 Å and 5 Sr (4 at 3.03 and 1 at 3.25 Å). The shortest Sr–Sr distance is 3.36 Å and Cu–Cu 3.95 Å.", "Formation energy: −2.440 eV per atom, from fcc Sr (space group Fm-3m, ferromagnetic in r²SCAN+D3, unlike the real metal; the moments lower it by about 8 meV per atom), fcc Cu (space group Fm-3m), O₂ molecules and Cl₂ molecules.", "Magnetism: antiferromagnetic, with no net moment. Spins are opposed in all of the Cu–Cu pairs at 3.95 Å and in none at 5.58 Å. The spins form alternating (110) layers, 2.8 Å apart. The pairs that O bridges at over 140° are Cu–O–Cu at 3.95 Å (180°), all opposed. The moments within atomic spheres, whose radii are about 0.4 of each atom's shortest bond and so grow with it, are Cu ±0.50 μB.", "This is the lowest state found from seven collinear starts. On the structure relaxed from parallel spins, rougher runs with fewer k-points give the states these energies in meV per Cu, by the share of Cu–Cu pairs that are opposed: this order (all at 3.94 Å), −73; parallel (0.1 μB on Cu), 0. With each relaxed and with the full k-points, this state lies 78 meV per Cu below the state without moments. In the list, the state at 0 is a metal.", "Band gap (r²SCAN+D3): 0.59 eV, indirect. The least direct gap is 1.25 eV. That is in the zone of the magnetic cell, which is twice as large as the crystal's primitive cell and folds its bands."]}, "run_times": {"this_calculation": ["r²SCAN+D3 single point, 13 runs: from 6 s (7 atoms, 64 k-points, spin-polarised) to 32 s (7 atoms, 800 k-points, spin-polarised) on 4 vCPUs, summing to 2.7 min.", "r²SCAN+D3 single point, 2 runs (14 atoms, spin-polarised): 17 s (100 k-points, light settings) and 20 s (200 k-points) on 16 vCPUs (Intel Xeon).", "r²SCAN+D3 relaxation, 6 runs (spin-polarised): from 6 s (7 atoms, 400 k-points, 4 steps) to 16 s (7 atoms, 400 k-points, 6 steps) on 16 vCPUs, summing to 54 s.", "r²SCAN+D3 single point with band energies, 3 runs (14 atoms, 200 k-points, spin-polarised): from 9 s (bands at 34 k-points) to 18 s (bands at 106 k-points) on 16 vCPUs (AMD EPYC), summing to 40 s.", "s-dftd3, D3 dispersion energies at several volumes (7 atoms): 1 s on 4 vCPUs (AMD EPYC).", "Together these used 46 vCPU-minutes."]}}